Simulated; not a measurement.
{"formula": "MnNb2Te4", "space_group": "C2/m", "property": "relaxed structure and formation energy", "method": {"name": "r²SCAN", "program": "dft", "known_error": "On magnetic metals in our tests, it missed measured formation enthalpies by 0.08 eV per atom and volumes by 2% on average. Its competing phases and elements may have used any of our builds. Put on one zero, their energies agreed within 0.13 meV per atom in nine of ten, but about one magnetic run in fifty ended in another state."}, "notes": ["A learned potential took the relaxation's first steps, and DFT finished it. No distortion of lower symmetry was looked for, except any that an order of spins or orbitals brings, so the crystal may be unstable against one.", "The values with spin–orbit coupling rest on a further run, with no atom moved and the spins started along c. All the others leave it out.", "The hull is built from a list of measured and predicted phases of these elements, in the same method. Most of those were relaxed by a learned potential and then loosely by DFT, which in a few left the potential's cell as it was.", "In our tests the cohesive energies of 22 transition metals missed by 0.4 eV per atom on average, and a compound carries its elements' errors in proportion.", "The states at the Fermi level are averaged over about 0.1 eV.", "A label such as Te1 counts that element's sites, in the structure's order.", "The formation energy is relative to antiferromagnetic δ-Mn (lower in r²SCAN than its usual form), bcc Nb and trigonal Te.", "Our list of phases has no other structure of this formula, so none was compared.", "r²SCAN can give a metal moments that are too large, or that the real one lacks, and can choose the wrong order."], "values": {"formation_energy_eV_per_atom": -0.55, "energy_above_hull_meV_per_atom": 21, "cohesive_energy_eV_per_atom": 4.15, "band_gap_eV": 0.0, "states_at_fermi_level_per_eV_per_atom": 0.34, "unenhanced_sommerfeld_coefficient_mJ_per_K2_per_mol_of_atoms": 0.81, "density_g_per_cm3": 7.13, "volume_Å3_per_atom": 24.98, "magnetic_order": "antiferromagnetic", "kind_of_order_is_decided_in_this_method": true, "net_moment_μB_per_formula_unit": 0.0, "formation_energy_with_spin_orbit_eV_per_atom": -0.543, "band_gap_with_spin_orbit_eV": 0.0, "states_at_fermi_level_with_spin_orbit_per_eV_per_atom": 0.32, "dimensions_of_bonding": 3, "is_polar": false, "nearest_neighbours_Å": {"Mn–Te": 2.76, "Nb–Te": 2.77}, "neighbours": {"Mn": "6 Te (2 at 2.76 and 4 at 2.93 Å) [MnTe₆ octahedron, angles 80 to 100°]", "Nb": "6 Te at 2.77 to 3.08 Å and 2 Nb at 3.07 Å [NbTe₆ octahedron, uneven bonds, angles 75 to 113°]", "Te1": "1 Mn at 2.76 Å and 3 Nb (2 at 2.77 and 1 at 2.78 Å)", "Te2": "3 Nb (2 at 2.92 and 1 at 3.08 Å) and 2 Mn at 2.93 Å"}, "shortest_distances_of_other_pairs_Å": {"Mn–Nb": 3.52, "Mn–Mn": 3.77}, "lowest_mixture_of_other_formulas": [{"formula": "Nb3Te4", "space_group": "P6_3/m", "share_of_atoms": 0.4, "formation_energy_eV_per_atom": -0.559, "structure_is_from": "the Materials Project"}, {"formula": "MnNb4Te8", "space_group": "P6_3/mmc", "share_of_atoms": 0.371, "formation_energy_eV_per_atom": -0.562, "structure_is_by_analogy": true}, {"formula": "MnTe", "space_group": "P4/nmm", "share_of_atoms": 0.229, "formation_energy_eV_per_atom": -0.607, "structure_is_from": "our own calculations"}], "energy_above_that_mixture_meV_per_atom": 21}, "structure": {"cell": {"a": 15.19, "b": 3.771, "c": 6.789, "beta": 115.93}, "sites": [["Mn", "2a", 0, 0, 0], ["Nb", "4i", 0.2546, 0, 0.3259], ["Te", "4i", 0.1034, 0, 0.4511], ["Te", "4i", 0.3573, 0, 0.0227]], "relaxed_in": "r²SCAN", "before_relaxation": {"source": "a calculated one from the Alexandria database", "space_group": "C2/m", "cell": {"a": 15.047, "b": 3.738, "c": 6.816, "beta": 115.96}, "sites": [["Mn", "2a", 0, 0, 0], ["Nb", "4i", 0.2549, 0, 0.3245], ["Te", "4i", 0.1005, 0, 0.4453], ["Te", "4i", 0.3585, 0, 0.0271]]}}, "notes_on_the_results": {"notes": ["Through its 6 Te, Mn shares faces with 2 Nb, edges with 2 Mn, and corners with 12 Nb. Through its 6 Te, Nb shares a face with 1 Mn, edges with 6 Nb, and corners with 6 Mn.", "The MnTe in the mixture lies 49 meV per atom below its usual form, which is in space group P6_3/mmc (COD 1537607)."]}, "run_times": {"relaxation_and_ground_state": ["The learned potential PET-OMat, first guess at the structure, which DFT may not use (7 atoms): 16 s on 4 vCPUs (AMD EPYC).", "r²SCAN single point, 7 runs (7 atoms, spin-polarised): from 14 s (60 k-points) to 23 s (240 k-points, light settings) on 4 vCPUs (AMD EPYC), summing to 2.4 min.", "r²SCAN single point, 9 runs (spin-polarised): from 11 s (14 atoms, 100 k-points, light settings) to 29 s (14 atoms, 320 k-points) on 16 vCPUs (AMD EPYC), summing to 2.7 min.", "r²SCAN relaxation (7 atoms, 240 k-points, spin-polarised, 7 steps): 23 s on 16 vCPUs (AMD EPYC).", "r²SCAN single point with band energies (14 atoms, 320 k-points, bands at 232 k-points, spin-polarised): 56 s on 16 vCPUs (AMD EPYC).", "r²SCAN single point with density of states (14 atoms, 54 k-points, 432-point k-mesh for the density of states, spin-polarised): 26 s on 16 vCPUs (AMD EPYC).", "r²SCAN+SOC single point with density of states (14 atoms, 54 k-points, 432-point k-mesh for the density of states): 91 s on 16 vCPUs (AMD EPYC).", "Together these used 1.8 vCPU-hours."]}}